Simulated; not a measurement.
{"formula": "DyRuGa3", "space_group": "Pm-3m", "property": "plasma frequency and Fermi velocity", "method": {"name": "r²SCAN", "program": "Our DFT code and BoltzTraP2 26.3.1", "known_error": "In our tests on 28 metals, its plasma frequencies missed the measured ones by 13% in the median and were mostly too high, most of all in the magnets Fe and FeSn, at 1.7 and 2.6 times the measured."}, "notes": ["BoltzTraP2 interpolated the bands from 91 irreducible k-points. The sums over the Fermi surface are at 300 K, without spin–orbit coupling. The plasma frequency is Drude's, unscreened. All electrons are taken to have one mean free path λ, which isn't calculated. Correlations that make electrons heavier are left out.", "The remaining notes are on the crystal's structure and ground state.", "Dy is calculated as trivalent, with its 4f electrons held in the core, so their moment and levels are left out. Its PAW file is pslibrary's, regenerated with an added f projector that was set by agreement with VASP."], "structure": {"cell": {"a": 6.374}, "sites": [["Dy", "3c", 0, 0.5, 0.5], ["Ru", "3d", 0.5, 0, 0], ["Ga", "1b", 0.5, 0.5, 0.5], ["Ga", "8g", 0.21, 0.21, 0.21]], "relaxed_in": "r²SCAN", "starting_structure": "a calculated one from the Materials Project"}, "values": {"plasma_frequency_eV": 3.55, "rms_fermi_velocity_1e5_m_per_s": 4.96, "resistivity_times_mean_free_path_1e-16_ohm_m2": 20.9}, "ground_state": {"method": "r²SCAN", "program": "our DFT code", "energy_above_hull_meV_per_atom": 3, "magnetic_order_without_4f_moments": "none"}, "notes_on_the_results": {"notes": ["On their own k-mesh, these sums have 0.34 states per eV and atom at the Fermi level."]}, "run_times": {"this_property": ["Our DFT code, r²SCAN single point with band energies (15 atoms, 256 k-points, bands at 20 k-points): 16 s on 4 vCPUs (AMD EPYC).", "Our DFT code, r²SCAN single point with band energies, 4 runs (15 atoms, 256 k-points): from 9 s (bands at 44 k-points) to 24 s (bands at 320 k-points) on 16 vCPUs (AMD EPYC), summing to 62 s.", "BoltzTraP2, band interpolation and Boltzmann transport, 3 runs (15 atoms, 6 bands): from 3 s (20 irreducible k-points) to 3 s (91 irreducible k-points) on 4 vCPUs (AMD EPYC), summing to 9 s.", "Together these used 18 vCPU-minutes."]}}